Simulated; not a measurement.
{"series": "GaSe-type GaInTe₂ (Te–Ga–In–Te from the bottom) on one layer, antiparallel, on a common lattice", "what_changes": "the lower layer", "about": "These values are gathered from the members' own records, and the series may have further members that aren't given here. A pair of members is compared in the methods that have both. The methods disagree on it if two put it in opposite orders, each by more than any stated margin, and it's otherwise too close to tell if one is within that margin. Signs are counted likewise. A percentage is null where the mean size is within the margin. Agreement between methods doesn't show that they're right.", "quantities": [{"quantity": "the barrier to sliding out of the lower hollow, in meV per cell"}, {"quantity": "the binding energy, in meV/Å²"}, {"quantity": "the spacing in the lower hollow, in Å", "methods_and_checks": ["Plane-wave PAW DFT in VASP, for free-standing layers with static nuclei, each in its method's own structure. Any values in HSE06 or the RPA are instead single points on the r²SCAN+rVV10 structures. Each layer's type of structure is assumed, and it may never have been made in that form. r²SCAN+rVV10's steps are 10% off measured ones in bilayers and 20% in thicker stacks, for BN and dichalcogenides. It puts MoS₂'s above those of WS₂, MoSe₂ and WSe₂, where the one study of all four puts it lowest. Barriers, binding energies and gaps weren't checked against measurements, and the one wall's width that was is 51% too large. "], "members": [{"member": "GaSe-type GaInTe₂ (Te–Ga–In–Te from the bottom)", "note": "Its HSE06 values are at 480 eV and 9×9 k-points, which is finer than in most cases.", "r²SCAN+rVV10": 3.495, "LDA": 3.087}, {"member": "GaSe-type GaInTe₂ (Te–In–Ga–Te from the bottom)", "r²SCAN+rVV10": 3.422, "LDA": 3.064}], "agreement": {"margin": 0.005, "all methods": {"on_each_member's_sign": {"agree": 2, "disagree": 0}, "on_each_pair's_order": {"agree": 1, "disagree": 0}}, "LDA against r²SCAN+rVV10": {"on_each_member's_sign": {"agree": 2, "disagree": 0}, "on_each_pair's_order": {"agree": 1, "disagree": 0}, "mean_difference": -0.383, "mean_absolute_difference_as_percent_of_the_mean_size": 11.1, "mean_absolute_difference_in_changes_between_members_as_percent_of_their_mean_size": 68.5}}}, {"quantity": "the gap in the hollow that is lower in r²SCAN+rVV10, in eV", "methods_and_checks": ["Plane-wave PAW DFT in VASP, for free-standing layers with static nuclei, each in its method's own structure. Any values in HSE06 or the RPA are instead single points on the r²SCAN+rVV10 structures. Each layer's type of structure is assumed, and it may never have been made in that form. r²SCAN+rVV10's steps are 10% off measured ones in bilayers and 20% in thicker stacks, for BN and dichalcogenides. It puts MoS₂'s above those of WS₂, MoSe₂ and WSe₂, where the one study of all four puts it lowest. Barriers, binding energies and gaps weren't checked against measurements, and the one wall's width that was is 51% too large. "], "members": [{"member": "GaSe-type GaInTe₂ (Te–Ga–In–Te from the bottom)", "note": "Its HSE06 values are at 480 eV and 9×9 k-points, which is finer than in most cases.", "r²SCAN+rVV10": 1.147, "LDA": 0.733, "HSE06": 1.518}, {"member": "GaSe-type GaInTe₂ (Te–In–Ga–Te from the bottom)", "r²SCAN+rVV10": 1.114, "LDA": 0.679, "HSE06": 1.47}], "agreement": {"margin": 0.02, "all methods": {"on_each_member's_sign": {"agree": 2, "disagree": 0}, "on_each_pair's_order": {"agree": 1, "disagree": 0}}, "LDA against r²SCAN+rVV10": {"on_each_member's_sign": {"agree": 2, "disagree": 0}, "on_each_pair's_order": {"agree": 1, "disagree": 0}, "mean_difference": -0.425, "mean_absolute_difference_as_percent_of_the_mean_size": 37.5, "mean_absolute_difference_in_changes_between_members_as_percent_of_their_mean_size": 63.6}, "HSE06 against r²SCAN+rVV10": {"on_each_member's_sign": {"agree": 2, "disagree": 0}, "on_each_pair's_order": {"agree": 1, "disagree": 0}, "mean_difference": 0.363, "mean_absolute_difference_as_percent_of_the_mean_size": 32.2, "mean_absolute_difference_in_changes_between_members_as_percent_of_their_mean_size": 45.5}}}]}